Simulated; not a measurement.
{"formula": "LaAm3N4", "space_group": "Cmmm", "property": "band gap", "method": {"name": "HSE06, without phonons or spin–orbit coupling", "program": "dft"}, "notes": ["HSE06 exaggerates a metal's splitting of the spins, and can make a half-metal of one that really has no such gap, or no moments.", "The calculation keeps the crystal's symmetry, so it could miss a gap that needs orbitals or charges to order, or atoms to pair.", "The remaining notes are on the crystal's structure and ground state.", "Nearly all the compounds of Am from which the hull is built are copies of like elements' compounds, so a missing competing phase is likelier than usual.", "A partly filled 5f shell has several states in r²SCAN, and a calculation can end in one that is up to 0.1 eV per atom above the lowest, with another gap and another ranking of the magnetic orders. In our tests, r²SCAN's volumes for metals with moments on americium ran from 4 to 15% too large. In our tests against measurement, r²SCAN bound trivalent americium too weakly, by about 0.8 eV for each Am atom, and tetravalent by 0.4. So it can make americium divalent where it really isn't.", "The ground state's moments on americium are the spins alone, without the orbital moments that spin–orbit coupling brings. In trivalent americium, the usual kind, the orbital moment cancels the spin, so americium may really have no moment.", "DFT can miss strong correlation in the 5f bands of americium, so the real states at the Fermi level may be quite different.", "r²SCAN can give a metal moments that are too large, or that the real one lacks, and can choose the wrong order."], "caution": "Some of these results are doubtful; see the notes after them.", "values": {"band_gap_eV": 0.0, "gap_of_one_spin_eV": 1.43}, "structure": {"cell": {"a": 7.168, "b": 10.149, "c": 3.58}, "sites": [["La", "2a", 0, 0, 0], ["Am", "2b", 0.5, 0, 0], ["Am", "4f", 0.25, 0.25, 0.5], ["N", "4h", 0.2655, 0, 0.5], ["N", "4i", 0, 0.2584, 0]], "relaxed_in": "r²SCAN", "starting_structure": "a guess, made by putting other elements into another crystal's structure, with its cell estimated from like compounds, by learned potentials and a fit to DFT's volumes"}, "ground_state": {"method": "r²SCAN", "program": "dft", "energy_above_hull_meV_per_atom": 25, "band_gap_eV": 0.0, "band_gap_with_spin_orbit_eV": 0.0, "magnetic_order": "ferromagnetic"}, "notes_on_the_results": {"notes": ["It is a half-metal in HSE06: the minority spin has a gap of 1.43 eV, with the Fermi level about 1.3 eV above the gap's lower edge.", "HSE06's state is the lower of two that were found with the d or f orbitals filled differently, by 5 meV per atom.", "In r²SCAN it is a half-metal too.", "The remaining notes are on the crystal's structure and ground state.", "Spin–orbit coupling takes the ground state's density of states at the Fermi level from 0.58 to 0.97 per eV per atom. So large a change may come from a sharp peak, and is then unreliable."], "on_the_method": {"known_error": "In our tests HSE06 and r²SCAN disagreed on which magnets are half-metals, as on Co₂MnSi and Co₂FeSi, and we have no test of one spin's gap against measurement."}}, "run_times": {"this_property": ["HSE06 single point with band energies, 3 runs (8 atoms, 128 k-points, bands at 6 k-points, spin-polarised): 7.7 to 12 min each on 16 vCPUs (Intel Xeon), summing to 31 min.", "PBEsol+U single point, 4 runs (8 atoms, 16 k-points, spin-polarised): 4 to 17 s each on 4 vCPUs, summing to 40 s.", "PBEsol+U search for the lowest filling of the orbitals (8 atoms, 16 k-points, spin-polarised, light settings): 61 s on 4 vCPUs (AMD EPYC).", "HSE06 single point with band energies, with its SCF unconverged, 2 runs (8 atoms, 128 k-points, bands at 6 k-points, spin-polarised): 2.0 to 4.4 min each on 16 vCPUs (Intel Xeon).", "Together these used 10 vCPU-hours."]}}